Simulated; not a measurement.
{"formula": "Hg5Te4Se", "space_group": "R3m", "property": "Seebeck coefficient against doping and temperature", "of": {"carriers": "electrons"}, "method": {"name": "Boltzmann equation at a constant relaxation time, on r²SCAN's bands with spin–orbit coupling and without rVV10", "program": "The DFT code and BoltzTraP2 26.3.1", "known_error": "In our tests on six undoped semimetals at 300 K, it had the wrong sign in four, and missed the measured coefficients by 9 to 177 μV/K. In later tests with the DFT code on ScAs and WSi₂, whose bands overlap by over 1 eV, it had the right signs, and missed their small coefficients by up to 7 μV/K. In our tests on 18 doped crystals with gaps under 1 eV in r²SCAN, it missed 76 measured coefficients by 24 μV/K in the median, and nine in ten by under 100. Our checks add no k-points between the lines that a note describes, so a value can occasionally be off by several times what they show, above all where many bands cross near an edge, as in a supercell."}, "notes": ["Each mass is that of one parabolic band with as many electrons and the same conductivity or Seebeck coefficient. Those are of the electrons alone, and count the undoped crystal's own among them.", "The values without an axis are for grains of all orientations side by side.", "While one sign of carrier conducts, the coefficient depends on how the relaxation time changes with energy, and not on its length. The second set of values has scattering in proportion to the density of states, which in doped crystals missed measurements by more, nearly always falling short, and sometimes had the wrong sign. Among undoped semimetals it had the measured sign in CoSi, NbP, NbAs, TaAs and ScAs, but on r²SCAN's bands not in Fe₂VAl.", "Doping only moves the Fermi level in the static crystal's bands, which is crude at 10²¹ per cm³. Phonon drag and polarons are left out, and whether the crystal can be so doped or so heated isn't calculated."], "caution": "Some of these results are doubtful; see the notes after them.", "values": {"net_doping_per_cm3": [1e+18, 1e+19, 1e+20, 1e+21], "seebeck_coefficient_microvolt_per_K": {"300 K": [-15, -112, -41, null], "600 K": [-28, -61, -76, null], "900 K": [-21, -38, -90, null]}, "seebeck_coefficient_with_scattering_by_density_of_states_microvolt_per_K": {"300 K": [2, -42, -33, null], "600 K": [-63, -75, -59, null], "900 K": [-82, -86, -71, null]}, "seebeck_coefficient_by_axis_microvolt_per_K": {"a": {"300 K": [1, -103, -44, null], "600 K": [-23, -58, -80, null], "900 K": [-24, -41, -94, null]}, "c": {"300 K": [-107, -150, -26, null], "600 K": [-49, -76, -55, null], "900 K": [-7, -24, -68, null]}}, "conductivity_over_relaxation_time_1e18_per_ohm_m_s": {"300 K": [0.83, 1.1, 7.3, null], "600 K": [2.2, 2.3, 7.1, null], "900 K": [3.9, 4.0, 7.2, null]}, "conductivity_over_relaxation_time_by_axis_1e18_per_ohm_m_s": {"a": {"300 K": [1.1, 1.3, 9.1, null], "600 K": [2.8, 2.9, 9.0, null], "900 K": [4.8, 5.0, 9.2, null]}, "c": {"300 K": [0.38, 0.62, 3.5, null], "600 K": [1.1, 1.2, 3.3, null], "900 K": [1.9, 1.9, 3.2, null]}}, "undoped_seebeck_coefficient_microvolt_per_K": {"300 K": -1, "600 K": -23, "900 K": -19}, "undoped_seebeck_coefficient_with_scattering_by_density_of_states_microvolt_per_K": {"300 K": 5, "600 K": -61, "900 K": -82}, "undoped_seebeck_coefficient_by_axis_microvolt_per_K": {"a": {"300 K": 15, "600 K": -19, "900 K": -22}, "c": {"300 K": -94, "600 K": -45, "900 K": -5}}, "undoped_conductivity_over_relaxation_time_1e18_per_ohm_m_s": {"300 K": 0.83, "600 K": 2.2, "900 K": 3.8}, "undoped_conductivity_over_relaxation_time_by_axis_1e18_per_ohm_m_s": {"a": {"300 K": 1.1, "600 K": 2.7, "900 K": 4.8}, "c": {"300 K": 0.36, "600 K": 1.1, "900 K": 1.9}}, "undoped_carriers_of_each_sign_per_cm3": {"300 K": 4.9e+18, "600 K": 1.7e+19, "900 K": 3.4e+19}, "fermi_level_above_the_conduction_band_bottom_eV": {"300 K": [-0.01, 0.02, 0.18, null], "600 K": [0.0, 0.01, 0.17, null], "900 K": [0.01, 0.03, 0.17, null]}, "conductivity_mass_in_electron_masses": {"300 K": [0.4, 0.39, 0.39, null], "600 K": [0.39, 0.39, 0.4, null], "900 K": [0.4, 0.4, 0.43, null]}, "seebeck_mass_in_electron_masses": {"300 K": [0.54, 0.52, 0.3, null], "600 K": [0.39, 0.39, 0.3, null], "900 K": [0.34, 0.33, 0.29, null]}, "highest_power_factor_over_relaxation_time_1e10_W_per_m_K2_s": {"300 K": 2.9, "600 K": 4.6, "900 K": 8.6}, "doping_at_that_power_factor_per_cm3": {"300 K": 3e+19, "600 K": 7e+19, "900 K": 4e+20}, "seebeck_coefficient_at_that_power_factor_microvolt_per_K": {"300 K": -112, "600 K": -96, "900 K": -65}, "with_a_coefficient_of_at_least_100_microvolt_per_K": {"highest_power_factor_over_relaxation_time_1e10_W_per_m_K2_s": {"600 K": 4.5}, "doping_at_that_power_factor_per_cm3": {"600 K": 6e+19}, "seebeck_coefficient_at_that_power_factor_microvolt_per_K": {"600 K": -101}}, "overlap_of_these_bands_eV": 0.01}, "structure": {"cell": {"a": 4.564, "c": 55.823}, "sites": [["Hg", "3a", 0, 0, 0], ["Hg", "3a", 0, 0, 0.1968], ["Hg", "3a", 0, 0, 0.3942], ["Hg", "3a", 0, 0, 0.5983], ["Hg", "3a", 0, 0, 0.7953], ["Te", "3a", 0, 0, 0.1464], ["Te", "3a", 0, 0, 0.5478], ["Te", "3a", 0, 0, 0.7449], ["Te", "3a", 0, 0, 0.9492], ["Se", "3a", 0, 0, 0.3464]], "relaxed_in": "r²SCAN+rVV10", "starting_structure": "a calculated one from the Alexandria database"}, "ground_state": {"method": "r²SCAN+rVV10", "program": "dft", "energy_above_hull_meV_per_atom": 14, "magnetic_order": "none"}, "notes_on_the_results": {"notes": ["The undoped crystal's own electrons and holes change the coefficient by 10 μV/K or more up to 10¹⁹ per cm³ at 300 K, up to 10¹⁹ at 600 K and up to 10²⁰ at 900 K, and the second set's often at heavier doping and lower temperature too. Those values hang on the overlap, and on giving electrons and holes the same relaxation time. r²SCAN can close a real gap. HSE06 gives these bands no gap.", "The bands have an overlap of 0.01 eV, against a gap or overlap of under 0.05 eV without spin–orbit coupling. A narrow gap or an overlap can change much with the method, and these results with it.", "The sums count the calculated bands' states within 1.2 eV of the band edges, with BoltzTraP2's limit on the Fermi function's argument (fd._FD_XMAX) set to 60. For the second set, our script finds the mean squared velocity at each energy in bins of 0.005 meV, on up to eight randomly shifted k-meshes.", "BoltzTraP2 interpolated the bands from 263 k-points that symmetry leaves distinct, and misses further points near the edges by about 1 meV. The crystal's lattice planes lie up to 18.6 Å apart, so each k-point near a band edge was put on a line of 16 across the zone, at right angles to those planes. As a check, the sums were repeated with lines of half as many, and with a Fourier series that is smoother from one line to the next, and on a coarser mesh of the interpolated bands, each time with other random shifts. That changes the given tables of Seebeck coefficients and conductivities by 2% or less, with a coefficient's size taken as at least 86 μV/K and at most 500.", "If the real crystal has a gap, even HSE06 may leave it too narrow or closed, since the structure was relaxed without one, which can move the bonds that set it.", "The undoped values hang on the overlap, and the coefficient above all on the assumption that electrons and holes have the same relaxation time. At 300 K the two sets disagree even in its sign, so the bands alone don't settle it.", "A null Seebeck coefficient at one doping is where the Fermi level would lie over 0.5 eV beyond the overlap, which wasn't calculated.", "The highest power factor is sought among the dopings of 10¹⁷ to 10²¹ per cm³ that give the coefficient the carriers' own sign, and leave the Fermi level within 0.5 eV of the overlap. At 900 K it is still rising at one of those limits. At 600 and 900 K its coefficient is under 100 μV/K in size, so the carriers' own conduction of heat would leave a poor thermoelectric.", "The remaining notes are on the crystal's structure and ground state.", "The ground state's bands, in r²SCAN+rVV10, touch or overlap only slightly, and that functional can close a real gap."]}, "run_times": {"this_property": ["r²SCAN single point, 2 runs (10 atoms): 6 s (25 k-points) and 52 s (289 k-points) on 4 vCPUs (AMD EPYC).", "r²SCAN single point with band energies, 2 runs (10 atoms, 169 k-points): 22 s (bands at 88 k-points) and 41 s (bands at 267 k-points) on 16 vCPUs (AMD EPYC).", "r²SCAN single point with band energies (10 atoms, 169 k-points, bands at 3 k-points): 39 s on 4 vCPUs (AMD EPYC).", "r²SCAN+SOC single point with band energies, 5 runs (10 atoms, 196 k-points): from 44 s (bands at 13 k-points) to 4.5 min (bands at 177 k-points) on 16 vCPUs, summing to 8.2 min.", "BoltzTraP2, band interpolation and Boltzmann transport, 4 runs (10 atoms, 26 bands): from 36 s (151 irreducible k-points) to 48 s (263 irreducible k-points) on 4 vCPUs (AMD EPYC), summing to 2.8 min.", "Together these used 2.8 vCPU-hours."]}}